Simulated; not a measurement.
{"material": "amorphous Zr₀.₉Ga₀.₁O₁.₉₅ on 4H-SiC", "family": "amorphous insulators on GaN and silicon carbide", "design": {"channel": "4H-SiC", "host": "Zr", "guest": "Ga", "share": 0.1, "nitrogen": 0}, "what": "band alignment of amorphous Zr₀.₉Ga₀.₁O₁.₉₅ on 4H-SiC(0001)", "method": "The line-up is the mean of 10 stacks in r²SCAN, and the insulator's edges are the median of 6 vibrating cells in dielectric-dependent PBE0. All were quenched with the learned potential PET-MAD. The channel's edges are HSE06's, with spin–orbit coupling. The code is our DFT code, but for the channel's lattice and spin–orbit shift and the permittivity, which are VASP's. The interfaces are abrupt, with no interlayer. A stack has a gap if r²SCAN gives it over 0.3 eV at its one k-point. The others are averaged in, and the barriers are unsound if they are the majority. The optical permittivity is from r²SCAN in VASP.", "check_against_measurements": {"summary": "Barriers for holes were compared with 18 photoemission values from three groups, mostly of simple oxides on GaN. A change of insulator within one group's values was 0.63 eV off, against 1.03 eV for predicting no change, but among the metal oxides alone it was hardly better than predicting no change. Barriers for electrons failed the same check (1.6 eV off, no better than no change), and oxynitrides, the interface's own dipole and the other properties are unchecked.", "properties": {"barrier for holes": {"bar": "missed, with an error in a change of 0.63 eV, where 0.5 was allowed and predicting no change gives 1.03", "least_change_taken_as_resolved": "0.65 eV"}}, "failed": {"barrier for electrons": "an error in a change of 1.63 eV, against a bar of 0.50 and 1.60 for predicting no change"}}, "known_limit": "Against 12 measured cases on GaN and SiC, ten of this method's conduction edges were within about 0.8 eV, as often high as low. MgO's was about 3 eV too low, and that of an oxide of Al and Ti 1.5 eV too high. So a change in the barrier for electrons between insulators was no better than predicting none.", "caveats": ["By our own rule, a cell is partly crystallised if its cations' strongest Bragg peak is over half a perfect crystal's. Glassy ones have 0.15 to 0.4 of it, and some lie between.", "The hybrid's gaps of these glasses can miss those of real films by about 2 eV either way. Silica's is 9.9 eV against a measured 8.9 (Afanas'ev and Stesmans, 2000), and MgO's barriers on GaN are 2.3 eV for holes and 0.1 for electrons, against a measured 1.2 and 2.8 (Supardan and colleagues, 2019)."], "percent_of_stacks_with_a_gap": 100.0, "channel_gap_ev": 3.137, "values": {"electron_barrier_ev": 0.388, "hole_barrier_ev": 2.12, "insulator_gap_ev": 5.646, "density_g_cm3": 5.135, "optical_permittivity": 4.337}, "standard_errors_of_sampling": {"electron_barrier_ev": 0.082, "hole_barrier_ev": 0.078, "insulator_gap_ev": 0.062, "density_g_cm3": 0.045, "optical_permittivity": 0.046}, "partly_crystallised_but_counted_with_the_rest": {"stacks": "0 of 10", "cells_of_the_glass": "0 of 6"}, "definitions": "The barrier for holes is the channel's valence edge less the insulator's, and that for electrons is the insulator's conduction edge less the channel's. By our own rule, the glass's valence edge passes over one filled level for every 20 anions, which in oxides usually puts it 0.2 to 0.7 eV under the highest, and with nitrogen can put it further. Its conduction edge passes over up to as many empty levels that are spread over fewer than ten atoms.", "run_times": ["r²SCAN and HSE06 on the channel's crystal in our DFT code (8 atoms): 8 s on 16 vCPUs (Intel Xeon).", "melt, quench and vibrations of the glass with PET-MAD, 6 runs (103 atoms): 2,707 to 3,228 s each on 4 vCPUs (AMD EPYC).", "r²SCAN relaxation of the glass in our DFT code, 6 runs (103 atoms): 132 to 308 s each on 16 vCPUs (AMD EPYC).", "levels of the glass in our DFT code, once with HSE06 and twice with dielectric-dependent PBE0, 6 runs (103 atoms): 269 to 403 s each on 16 vCPUs (AMD EPYC, Intel Xeon).", "melt and quench of the insulator on the channel with PET-MAD, 10 runs (283 atoms): 872 to 1,449 s each on 16 vCPUs (AMD EPYC, Intel Xeon).", "r²SCAN relaxation of the stack in our DFT code, 10 runs (379 atoms): 278 to 440 s each on 16 vCPUs (Intel Xeon)."]}